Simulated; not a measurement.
{"formula": "C11H15N3OS", "space_group": "P-1", "property": "relaxed structure and formation energy", "method": {"name": "r²SCAN+rVV10", "program": "dft", "known_error": "On molecular and organic crystals with hydrogen in our tests, none with a Hubbard U, it put 14 formation energies 0.1 eV per atom below their measured enthalpies, and made volumes 5% too small, on average. Its competing phases and elements may have used any of our builds. Put on one zero, their energies agreed within 0.13 meV per atom in nine of ten, but about one magnetic run in fifty ended in another state."}, "notes": ["A learned potential took the relaxation's first steps, and DFT finished it. No distortion of lower symmetry was looked for, except any that an order of spins or orbitals brings, so the crystal may be unstable against one.", "The hull is built from a list of measured and predicted phases of these elements, in the same method. Most of those were relaxed by a learned potential and then loosely by DFT, which in a few left the potential's cell as it was.", "The formation energy leaves out zero-point energy, which matters with so much hydrogen, and in our tests those of compounds rich in N–H bonds lay 0.06 to 0.19 eV per atom below their measured enthalpies.", "The cohesive energy is relative to free atoms, and not to free molecules.", "An organic compound can lie far above the hull and still keep, since its bonds change only over high barriers.", "The groups are judged by their atoms' distances, and leave out bonds to metals.", "A label such as C1 counts that element's sites, in the structure's order.", "The formation energy is relative to graphite, H₂ molecules, O₂ molecules, N₂ molecules and orthorhombic S₈.", "Our list of phases has no other structure of this formula, so none was compared.", "In a crystal of molecules, the gap in r²SCAN+rVV10 was typically 35 to 45% narrower than by G₀W₀ in our tests."], "structure": {"cell": {"a": 4.525, "b": 9.555, "c": 13.462, "alpha": 88.03, "beta": 87.79, "gamma": 78.3}, "sites": [["C", "2i", 0.0417, 0.4227, 0.1335], ["C", "2i", 0.0816, 0.3459, 0.7781], ["C", "2i", 0.2088, 0.4532, 0.836], ["C", "2i", 0.25, 0.8049, 0.8627], ["C", "2i", 0.2674, 0.9576, 0.3147], ["C", "2i", 0.3354, 0.3561, 0.5261], ["C", "2i", 0.363, 0.3237, 0.4159], ["C", "2i", 0.4198, 0.8616, 0.7078], ["C", "2i", 0.4412, 0.0356, 0.2538], ["C", "2i", 0.4461, 0.8265, 0.6007], ["C", "2i", 0.4638, 0.0097, 0.1491], ["H", "2i", 0.042, 0.6027, 0.2859], ["H", "2i", 0.0721, 0.7054, 0.1758], ["H", "2i", 0.1426, 0.3628, 0.1984], ["H", "2i", 0.1388, 0.3302, 0.3856], ["H", "2i", 0.2208, 0.46, 0.0897], ["H", "2i", 0.2105, 0.4646, 0.5386], ["H", "2i", 0.2184, 0.2817, 0.5668], ["H", "2i", 0.263, 0.2623, 0.7498], ["H", "2i", 0.2195, 0.8312, 0.5734], ["H", "2i", 0.3228, 0.4008, 0.9017], ["H", "2i", 0.3782, 0.4951, 0.7904], ["H", "2i", 0.3586, 0.9153, 0.9823], ["H", "2i", 0.4677, 0.4019, 0.3738], ["H", "2i", 0.4557, 0.0945, 0.4424], ["H", "2i", 0.4418, 0.6549, 0.4425], ["O", "2i", 0.3455, 0.9229, 0.1067], ["N", "2i", 0.1191, 0.8962, 0.3645], ["N", "2i", 0.2649, 0.7822, 0.7669], ["N", "2i", 0.3709, 0.9056, 0.9049], ["S", "2i", 0.0732, 0.7037, 0.947]], "relaxed_in": "r²SCAN+rVV10", "before_relaxation": {"source": "a measured one from the Crystallography Open Database", "space_group": "P-1", "cell": {"a": 4.658, "b": 9.632, "c": 13.665, "alpha": 87.98, "beta": 87.33, "gamma": 78.4}, "sites": [["C", "2i", 0.0327, 0.4202, 0.1334], ["C", "2i", 0.0889, 0.3481, 0.781], ["C", "2i", 0.2109, 0.4556, 0.8377], ["C", "2i", 0.2583, 0.8036, 0.8628], ["C", "2i", 0.2623, 0.9595, 0.3107], ["C", "2i", 0.3334, 0.3493, 0.5234], ["C", "2i", 0.3607, 0.319, 0.4144], ["C", "2i", 0.4297, 0.8616, 0.7107], ["C", "2i", 0.4343, 0.0389, 0.2506], ["C", "2i", 0.4542, 0.8287, 0.6042], ["C", "2i", 0.4574, 0.0141, 0.1471], ["H", "2i", 0.0108, 0.6047, 0.2764], ["H", "2i", 0.0509, 0.6921, 0.1766], ["H", "2i", 0.1096, 0.3689, 0.1937], ["H", "2i", 0.1628, 0.3253, 0.3889], ["H", "2i", 0.1949, 0.4579, 0.0998], ["H", "2i", 0.2219, 0.4458, 0.5332], ["H", "2i", 0.2312, 0.2814, 0.558], ["H", "2i", 0.2501, 0.272, 0.7595], ["H", "2i", 0.2555, 0.8342, 0.5797], ["H", "2i", 0.3035, 0.4091, 0.8973], ["H", "2i", 0.3632, 0.4908, 0.7966], ["H", "2i", 0.368, 0.91, 0.9711], ["H", "2i", 0.4528, 0.3912, 0.3789], ["H", "2i", 0.4557, 0.0995, 0.4326], ["H", "2i", 0.4706, 0.6598, 0.4509], ["O", "2i", 0.3415, 0.9289, 0.1054], ["N", "2i", 0.1192, 0.8979, 0.3594], ["N", "2i", 0.274, 0.7819, 0.7686], ["N", "2i", 0.3793, 0.9018, 0.9057], ["S", "2i", 0.0789, 0.7048, 0.9459]]}}, "values": {"formation_energy_eV_per_atom": -0.141, "energy_above_hull_meV_per_atom": 166, "cohesive_energy_eV_per_atom": 4.66, "band_gap_eV": 2.97, "gap_is_direct": true, "least_direct_gap_eV": 2.97, "density_g_per_cm3": 1.38, "volume_Å3_per_atom": 9.18, "magnetic_order": "none", "covalent_groups_of_non_metals_per_formula_unit": {"C11H15N3OS": 1}, "dimensions_of_bonding": 0, "is_polar": false, "nearest_neighbours_Å": {"H–N": 1.05, "C–H": 1.09, "C–N": 1.16, "C–O": 1.24, "C–C": 1.39, "C–S": 1.74}, "neighbours": {"C1": "2 H at 1.09 Å (108° apart), 1 C at 1.52 Å and 1 S at 1.81 Å (C–C–S 115°)", "C2 and C6": "3 H at 1.09 Å and 1 C at 1.52 Å", "C3, C7 and C10": "2 H at 1.09 to 1.10 Å (107° apart) and 2 C at 1.49 to 1.54 Å (C–C–C 110 to 112°)", "C4": "2 N at 1.31 and 1.35 Å (124° apart) and 1 S at 1.74 Å", "C5": "1 N at 1.16 Å and 1 C at 1.41 Å (N–C–C 178°)", "C8": "1 N at 1.35 Å and 2 C at 1.39 and 1.49 Å", "C9": "3 C (1 at 1.39, 1 at 1.41 and 1 at 1.44 Å)", "C11": "1 O at 1.24 Å, 1 N at 1.38 Å and 1 C at 1.44 Å", "H1, H2, H3, H4, H5, H6, H7, H8, H9, H10, H11, H13, H14 and H15": "1 C at 1.09 to 1.10 Å", "H12": "1 N at 1.05 Å, facing 1 O at 1.68 Å (N–H···O 177°)", "O": "1 C at 1.24 Å", "N1": "1 C at 1.16 Å", "N2": "2 C at 1.31 and 1.35 Å (118° apart)", "N3": "1 H at 1.05 Å and 2 C at 1.35 and 1.38 Å (C–N–C 123°)", "S": "2 C at 1.74 and 1.81 Å (102° apart)"}, "lowest_mixture_of_other_formulas": [{"formula": "(NH4)2S", "space_group": "Fm-3m", "share_of_atoms": 0.355, "formation_energy_eV_per_atom": -0.377, "structure_is_from": "OQMD"}, {"formula": "C", "share_of_atoms": 0.339}, {"formula": "NH3·H2O", "space_group": "Pbca", "share_of_atoms": 0.226, "formation_energy_eV_per_atom": -0.675}, {"formula": "CH4", "space_group": "I-43m", "share_of_atoms": 0.081, "formation_energy_eV_per_atom": -0.258, "structure_is_from": "the Materials Project"}], "energy_above_that_mixture_meV_per_atom": 166}, "measured": ["Measured at 100 K: a = 4.658 Å, b = 9.632 Å, c = 13.665 Å, α = 87.98°, β = 87.33° and γ = 78.40° (Al-Tamimi et al., Zeitschrift für Kristallographie - New Crystal Structures, 2016; COD 8106946). The relaxed volume is 5.1% smaller. In the measured cell, the relaxed fractional coordinates put every atom but H within 0.08 Å of its measured place, and every H within 0.20 Å. A measured place of H is often rough, above all where it was found with X-rays, which hardly see H and put it too near the atom that it is bonded to."], "notes_on_the_results": {"notes": ["Its volume ends 5% smaller than in the measured structure from which it began. The calculation leaves out thermal and zero-point expansion.", "The strongest bonds, judged by their lengths, form separate C₁₁H₁₅ON₃S groups, and the shortest contact between those is H–O at 1.68 Å. Between atoms other than H it is O–N at 2.72 Å.", "No moments survive from a start with parallel spins.", "The band gap is direct, at the zone-boundary point k = (0.5, 0.5, 0). Here k is in the reciprocal axes of the conventional cell."]}, "run_times": {"relaxation_and_ground_state": ["The learned potential PET-MAD, first guess at the structure, which DFT may not use (62 atoms): 49 s on 4 vCPUs (AMD EPYC).", "r²SCAN+rVV10 single point (62 atoms, 16 k-points, spin-polarised): 15 s on 16 vCPUs (AMD EPYC).", "r²SCAN+rVV10 relaxation, 3 runs (62 atoms): from 9 s (16 k-points, 2 steps) to 31 s (16 k-points, 14 steps) on 16 vCPUs (AMD EPYC), summing to 61 s.", "r²SCAN+rVV10 single point with band energies, 3 runs (62 atoms, 16 k-points): from 12 s (bands at 24 k-points) to 20 s (bands at 101 k-points) on 16 vCPUs (AMD EPYC), summing to 45 s.", "Together these used 36 vCPU-minutes."]}}